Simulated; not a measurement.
{"formula": "Cs2KCoF6", "space_group": "Immm", "property": "dielectric response", "method": {"name": "r²SCAN+U (U = 2.3 eV on Co) finite displacements for the vibrations and the Born charges, by forces and Berry phases, and HSE06 perturbation theory for the electronic permittivity, at 0 K, in its magnetic order and averaged over that order's domains", "program": "dft", "known_error": "In our tests of this method on magnetic insulators in which HSE06 gave a value, most of them with a U, the electronic permittivity was typically 5% from the measured one (12 crystals, whose mean errors reached 10%), and the static one typically 7% (15, many measured at room temperature, whose mean errors reached 21%)."}, "notes": ["Perturbation theory here doesn't take r²SCAN with spin, so the electronic permittivity is HSE06's, on the same structure.", "The indices and the reflectance, at normal incidence, hold well below the gap and above the vibrations, and the polarisability is by Clausius and Mossotti's relation. A single permittivity is a mean over directions, and the single index and the reflectance follow from the mean electronic permittivity. The principal indices are listed lowest first, and the birefringence is their spread.", "Tensors have x along a and y in the plane of a and b, and a Born tensor is that of the atom at its site's listed position, with a row for each direction of the field. An element's sites are numbered in the structure's order.", "The listed frequencies are harmonic, at Γ and transverse, with each degenerate set given once. Stability away from Γ wasn't calculated.", "The remaining notes are on the crystal's structure and ground state.", "In our tests on five chlorides and bromides, the gap in r²SCAN with a U was up to 1.5 eV too narrow. We have tested no fluoride, whose gap may be several eV too narrow.", "r²SCAN+U can choose the wrong magnetic order, or give one to a crystal that really has none.", "With a U, an order of the d orbitals can distort a crystal far more than it really does."], "caution": "The crystal's structure or ground state is in some doubt; see the notes after the results.", "structure": {"cell": {"a": 6.325, "b": 6.371, "c": 9.047}, "sites": [["Cs", "4i", 0, 0, 0.2508], ["K", "2b", 0, 0.5, 0.5], ["Co", "2d", 0.5, 0, 0.5], ["F", "4j", 0.5, 0, 0.2841], ["F", "8n", 0.211, 0.2843, 0]], "relaxed_in": "r²SCAN+U (U = 2.3 eV on Co)", "starting_structure": "a calculated one from the Materials Project"}, "values": {"static_permittivity": 6.93, "electronic_permittivity": 2.3, "ionic_permittivity": 4.62, "refractive_index": 1.52, "principal_refractive_indices": [1.512, 1.52, 1.521], "birefringence": 0.009, "reflectance_below_the_gap": 0.042, "electronic_polarisability_Å3_per_formula_unit": 13.2, "static_permittivity_tensor": [[7.11, 0, 0], [0, 7.06, 0], [0, 0, 6.61]], "electronic_permittivity_tensor": [[2.31, 0, 0], [0, 2.31, 0], [0, 0, 2.29]], "born_charges_e": [{"site": "Cs", "mean": 1.33, "tensor": [[1.35, 0, 0], [0, 1.34, 0], [0, 0, 1.32]]}, {"site": "K", "mean": 1.34, "tensor": [[1.34, 0, 0], [0, 1.33, 0], [0, 0, 1.33]]}, {"site": "Co", "mean": 2.99, "tensor": [[3.1, 0, 0], [0, 3.01, 0], [0, 0, 2.85]]}, {"site": "F1", "mean": -1.16, "tensor": [[-0.92, 0, 0], [0, -0.95, 0], [0, 0, -1.62]]}, {"site": "F2", "mean": -1.17, "tensor": [[-1.33, 0.39, 0], [0.4, -1.28, 0], [0, 0, -0.89]]}], "infrared_active_frequencies_cm-1": [85, 87, 87, 158, 158, 164, 165, 168, 268, 269, 277, 435, 454, 473], "permittivity_that_each_adds": [0.87, 0.81, 0.77, 0.21, 0.31, 0.41, 0.26, 0.2, 0.09, 0.07, 0.07, 0.19, 0.19, 0.18], "other_optical_frequencies_cm-1": [66, 67, 67, 76, 76, 81, 171, 180, 220, 233, 249, 369, 513], "highest_polar_longitudinal_frequency_cm-1": 531}, "ground_state": {"method": "r²SCAN+U", "program": "dft", "energy_above_hull_meV_per_atom": 0, "magnetic_order": "antiferromagnetic", "kind_of_order_is_decided_in_this_method": false}, "notes_on_the_results": {"notes": ["Of the 4.62 that the ions add to the mean permittivity, 0.87 comes from the vibration at 85 cm⁻¹ (kinetic energy 44% Cs, 32% F and 15% Co), 0.81 from that at 87 cm⁻¹ (44% Cs, 31% F and 15% Co) and 0.77 from that at 87 cm⁻¹ (44% Cs, 31% F and 15% Co). The polar vibrations' mean frequency, weighted by what each adds and taken over inverse squares, is 109 cm⁻¹.", "The lowest optical vibration's kinetic energy is 96% Cs, and the highest one's 100% F.", "The structure's symmetry forbids piezoelectricity.", "For comparison, the crystal was relaxed again and calculated wholly in PBEsol, with a U of 3.32 eV on Co. Its volume there is 1.1% smaller. Its gap on the k-mesh is then 2.04 eV. That gives a mean electronic permittivity of 2.55 and a static one of 8.52, with the lowest vibration at 57 cm⁻¹. That relaxation, and any run in PBEsol with phonons or Berry phases, count in this record's times, but not in its values.", "The remaining notes are on the crystal's structure and ground state.", "The crystal's structure is within 0.1 Å of space group Fm-3m.", "The crystal's relaxation began in space group Fm-3m with 10 atoms in the primitive cell, and didn't keep that symmetry.", "The magnetic order is undecided, since the lowest states are too close to rank with confidence."]}, "run_times": {"this_property": ["r²SCAN+U finite-difference Γ-point phonons with their ground state (20 atoms, 50 k-points, spin-polarised): 13 min on 16 vCPUs (Intel Xeon).", "r²SCAN+U single point with Berry-phase polarisation, 19 runs (20 atoms, 5×5×5 k-mesh, spin-polarised): 24 s to 2.0 min each on 16 vCPUs, summing to 18 min.", "HSE06 single point (20 atoms, 15 k-points, spin-polarised): 5.8 min on 16 vCPUs (Intel Xeon).", "HSE06 DFPT permittivity and Born charges with their ground state (20 atoms, 15 k-points, further k-points of its own for the field's response, spin-polarised): 11 min on 32 vCPUs (Intel Xeon).", "PBEsol+U single point, 4 runs (20 atoms, spin-polarised): from 10 s (15 k-points, light settings) to 21 s (24 k-points) on 4 vCPUs (AMD EPYC), summing to 59 s.", "PBEsol+U search for the lowest filling of the orbitals, 2 runs (20 atoms, 9 k-points, spin-polarised, light settings): 10 to 46 s each on 4 vCPUs (AMD EPYC).", "PBEsol+U relaxation, 2 runs (20 atoms, spin-polarised): 22 s (24 k-points, 7 steps) and 24 s (108 k-points, 2 steps) on 16 vCPUs (AMD EPYC).", "PBEsol+U single point with band energies, 2 runs (20 atoms, 108 k-points, spin-polarised): 16 s (bands at 24 k-points) and 20 s (bands at 64 k-points) on 16 vCPUs (AMD EPYC).", "PBEsol+U DFPT Γ-point phonons, permittivity and Born charges with their ground state (20 atoms, 50 k-points, 72-point k-mesh for the field's response in a reduced basis, spin-polarised): 28 min on 16 vCPUs (AMD EPYC).", "Together these used 23 vCPU-hours."]}}